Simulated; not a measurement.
{"formula": "WMoCo6", "space_group": "Pmm2", "property": "Bader charges", "method": {"name": "r²SCAN, with Bader's analysis of the density", "program": "our DFT code", "known_error": "In our tests on over 100 crystals, our DFT code's and VASP's mean charges of an element differed by 0.01 e in the median, and by about 0.3 e at most, in perchlorates, where our DFT code's match a calculation with all the electrons."}, "notes": ["Sites are numbered by element in the order of the structure's list, and are given only where an element's atoms differ by 0.05 e or more.", "A Bader charge is not an oxidation state: in a salt it's usually smaller, and in an alloy it also counts how the atoms share the space.", "Our own script averages the atoms' charges, and gives any maximum of the density on a bond between two like atoms of a non-metal or metalloid to those atoms.", "Electrons between the atoms, as in an electride, count as an atom's unless the density has a maximum there.", "The values leave out spin–orbit coupling.", "The remaining notes are on the crystal's structure and ground state.", "r²SCAN puts the magnetic metals Cr, Fe and Co too low in energy beside many of their compounds, so one that has been made can seem unstable, most of all where that element is among its competing phases.", "r²SCAN can give a metal moments that are too large, or that the real one lacks, and can choose the wrong order."], "structure": {"cell": {"a": 4.131, "b": 5.12, "c": 4.397}, "sites": [["W", "1a", 0, 0, 0], ["Mo", "1d", 0.5, 0.5, 0.3191], ["Co", "1b", 0, 0.5, 0.9775], ["Co", "1c", 0.5, 0, 0.343], ["Co", "2g", 0, 0.2533, 0.4959], ["Co", "2h", 0.5, 0.247, 0.8235]], "relaxed_in": "r²SCAN", "starting_structure": "a calculated one from the Open Quantum Materials Database"}, "values": {"mean_charges_e": {"W": 0.64, "Mo": 0.64, "Co": -0.21}, "charges_of_unlike_sites_e": {"Co1": -0.16, "Co2": -0.15, "Co3": -0.24, "Co4": -0.24}, "mean_basin_volumes_Å3": {"W": 13.8, "Mo": 13.1, "Co": 11.0}}, "ground_state": {"method": "r²SCAN", "program": "our DFT code", "energy_above_hull_meV_per_atom": 113, "magnetic_order": "antiferromagnetic"}, "run_times": {"this_property": ["Our DFT code, r²SCAN single point with Bader charges (16 atoms, 448 k-points, spin-polarised): 1.8 min on 16 vCPUs (AMD EPYC)."]}}